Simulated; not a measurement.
{"formula": "Fr2ZrW3O12", "space_group": "C2", "property": "point defect", "of": {"defect": "interstitial Zr"}, "method": {"name": "HSE06 supercell at one k-point, with the atoms held where r²SCAN left them after a search in PBEsol, and corrected for its size", "program": "VASP 6.6.1, with our DFT code for the band gap and the permittivities, and pydefect 0.10.1 for the correction", "known_error": "This sort of defect wasn't checked systematically, but donors' levels deeper than 0.1 eV were 0.3 eV from measured ones on average, and anion vacancies' 0.5 eV."}, "notes": ["Charges from +4 to −4 were calculated, in a supercell of 72 atoms whose images lie 10.5 Å apart. There, at one mean-value k-point, away from Γ, VASP relaxed 22 defect structures with PBEsol, and then, with r²SCAN, the best at each charge that the defect held. A relaxation stops, often at its first step in the second functional, once it is predicted to gain under 4 meV more in the first or 8 meV in the second, and that gain is counted. One that runs out of steps may have up to 50 meV left. The size correction (after Kumagai and Oba) uses a static permittivity of 19 to 26 by axis.", "Where Zr has a partly filled d or f shell, its levels are less sure, since its structures and spins come from semilocal functionals, and a hybrid too can misplace such a shell.", "Each charge's spin was chosen at a k-point that splits degenerate levels, and in PBEsol unless another came close there, so a higher one may be the true one. Only its likeliest places were calculated, so a lower one may have been missed. Only the nearest neighbours are listed, so longer bonds may be left out.", "In such a compound of W, HSE06's gap may be too wide as well as too narrow, and the levels' depths err with it.", "The remaining notes are on the crystal's structure and ground state.", "Nearly all the compounds of Fr from which the hull is built are copies of like elements' compounds, so a missing competing phase is likelier than usual.", "In a wide-gap oxide of Ti, V, Nb, Ta, Mo or W, the gap in r²SCAN is typically 0 to 15% below the measured edge of absorption, by our tests."], "caution": "Some of these results are doubtful; see the notes after them.", "values": {"host_band_gap_eV": 4.39, "stable_charges": null, "transition_levels": [{"charges": "+4/+3", "above_valence_band_eV": 2.95, "below_conduction_band_eV": 1.44}, {"charges": "+3/+1", "above_valence_band_eV": null, "below_conduction_band_eV": null}]}, "structure": {"cell": {"a": 12.809, "b": 7.478, "c": 7.409, "beta": 124.93}, "sites": [["Fr", "4c", 0.1274, 0, 0.3775], ["Zr", "2a", 0, 0.5262, 0], ["W", "2b", 0, 0.4798, 0.5], ["W", "4c", 0.247, 0.735, 0.9796], ["O", "4c", 0.0617, 0.5257, 0.3288], ["O", "4c", 0.1214, 0.3238, 0.689], ["O", "4c", 0.1275, 0.6922, 0.6924], ["O", "4c", 0.1316, 0.3288, 0.0577], ["O", "4c", 0.1354, 0.718, 0.0659], ["O", "4c", 0.1901, 0.0125, 0.9399]], "relaxed_in": "r²SCAN", "starting_structure": "a guess, made by putting other elements into another crystal's structure, with its cell estimated from like compounds, by learned potentials and a fit to DFT's volumes"}, "ground_state": {"method": "r²SCAN", "program": "our DFT code", "energy_above_hull_meV_per_atom": 0, "magnetic_order": "none"}, "notes_on_the_results": {"notes": ["VASP then ran HSE06 on seven of the defect's structures and on the perfect cell, with the atoms held. Those are the states that were stable in r²SCAN or might become so, with any other spin that lay lowest in PBEsol but that neither of the two could hold, and the hybrid hasn't tested any other charge. The valence-band top is the perfect cell's highest level, moved by r²SCAN's step from its k-point to the true top, and the gap of 4.4 eV is HSE06's by our DFT code. These values leave out spin–orbit coupling, which narrows the ground state's gap by 0.05 eV.", "A carrier that is widely spread in r²SCAN isn't shown to be localised in the hybrid. In so small a cell its exchange with itself and the size correction then make its level too deep, so that isn't settled.", "A charge of −4 isn't counted, since its last carriers are probably the band's own, which only so small a cell holds near the defect.", "As the Fermi level rises through the gap, the defect's charge seems to go from +4 to +3, then +1, then −4. (+4/+3) lies 2.95 eV above the valence-band top and 1.44 eV below the conduction-band bottom. (+3/+1) isn't settled, and came out 3.68 eV above the valence-band top and 0.71 eV below the conduction-band bottom. It takes more than one electron at once (negative U), and there the charge +2 lies 0.48 eV higher. (+1/−4) isn't settled: at a charge of −1, a further hole may well be held like the one before it, but this method can't show by how much. The charge of +1 may not be stable at all, since the state at a charge of −3 may lie lower.", "Counting from the valence-band top, the study from r²SCAN's energies, in the same gap, has (+4/+3) at 2.99 eV; (+3/+1) unsettled at 4.02 eV; (+1/0) not settled. Not all of that study's levels are settled.", "At a charge of +4, it has 4 O at 1.98 to 2.14 Å, and 2 O atoms have moved 0.7 to 0.8 Å towards it. At a charge of +3, with one unpaired electron and 70% of the atoms' spin on one Zr, it has 4 O at 2.02 to 2.23 Å, and 2 Fr atoms have moved 0.8 Å away from it. At a charge of +1, with one unpaired electron and 62% of the atoms' spin on two W and one Zr, it has 4 O at 2.04 to 2.22 Å, and 2 Fr atoms have moved 0.8 Å away from it. At a charge of −4, it has 4 O at 2.01 to 2.14 Å, and one O atom has moved 1.0 Å towards it.", "At a charge of +1, HSE06 leaves a force of 1.0 eV/Å, net of any in the perfect cell, on an atom, so that state might gain up to some tenths of an eV by relaxing. At a charge of −4 a carrier has a wide orbital, which in so small a cell gains up to 0.11 eV too much by exchange with itself, so it may be bound that much less.", "These further numbers aren't settled. By HSE06's own states, at +4, +3, +2, +1, 0 and −4, (+1/−4) lies 0.24 eV below the conduction-band bottom. The energy of so spread an electron depends on the cell. At its one k-point, the perfect crystal's lowest empty level lies 0.00 eV above the conduction-band bottom, and the electron gains up to 0.11 eV by exchange with itself."]}, "run_times": {"this_property": ["Our DFT code, r²SCAN single point (18 atoms, 3×3×3 k-mesh): 34 s on 4 vCPUs (Intel Xeon).", "Our DFT code, HSE06 single point with band energies (18 atoms, 16 k-points, bands at 2 k-points): 1.7 min on 16 vCPUs (Intel Xeon).", "Our DFT code, r²SCAN single point with band energies (18 atoms, 4×4×4 k-mesh, bands at 4 k-points): 93 s on 4 vCPUs (Intel Xeon).", "Our DFT code, r²SCAN DFPT Γ-point phonons, permittivity and Born charges with their ground state (18 atoms, 3×3×3 k-mesh, 4×4×4 k-mesh for the field's response in a reduced basis): 8.2 min on 16 vCPUs (AMD EPYC).", "pydefect, finite-size charge corrections, 33 runs: 1 to 3 s each on 4 vCPUs, summing to 69 s.", "Its runs, timed or not, include those on the perfect crystal, and the semilocal search for the defect's structures."]}}